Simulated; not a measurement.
{"formula": "EuSc(BO3)2", "space_group": "R-3", "property": "orbital make-up of the electronic states", "method": {"name": "r²SCAN, with Löwdin's projections of the states", "program": "our DFT code", "known_error": "In our tests on 61 crystals, our DFT code and VASP agreed within 0.05 eV on a centre and 1 point on a share nine times in ten, but another choice of orbitals often changes a share by 10 to 60% of itself, and typically moves a centre by 0.1 eV, or by 0.3 for an early metal's d and 0.7 for a metal's p."}, "notes": ["Our DFT code projects the states on free atoms' orbitals, made orthogonal by Löwdin's method, and our own script averages over energy, so counts and shares are approximate.", "A shell's centre is the mean energy of the middle 80% of its filled states, over all its element's atoms, and its marks are the means around their 10% and 90% points. Its count includes its share of the bonds, so a formally empty shell has one too.", "What a shell has below the lowest energy that is counted, as in the 2s bands of N, O and F, is left out, so its count can be short.", "Energies are from the valence-band top, and states are counted down to −12 eV. A shell may have gaps between its marks, so its centre is a mean and needn't be a level. Weight in a distant band can pull a mark far out, and the centre too.", "The shares of the highest filled and the lowest empty state are means over any states that are degenerate with them. Those within 0.3 eV can differ, since a flatter band nearby can outweigh that state.", "The rest of the states lies in shells that aren't named, such as most elements' outer s, or in no orbital, as between the atoms. Most metals' empty p shells aren't projected on, so their neighbours' counts and shares take in part of that weight.", "The d shells of Eu and Sc are wide enough to take in part of the neighbours' states, so their weight in the filled states can be too high.", "These states are calculated without spin–orbit coupling, which would split Eu 4f.", "The remaining notes are on the crystal's structure and ground state.", "r²SCAN puts Eu's filled 4f levels too high, which narrows the gap of a compound of divalent Eu or closes it, and its volume can be 5% too small. It also binds trivalent Eu too weakly, by about 0.6 eV for each Eu atom beyond its usual error, in our test against measurement.", "Beside the open 4f shell of trivalent Ce, Eu or Yb, the gap in r²SCAN usually opens at the 4f levels, and was 4 to 8 times too narrow in our tests on five oxides.", "r²SCAN can choose the wrong magnetic order, or give one to a crystal that really has none."], "caution": "The crystal's structure or ground state is in some doubt; see the notes after the results.", "structure": {"cell": {"a": 4.906, "c": 16.209}, "sites": [["Eu", "3a", 0, 0, 0], ["Sc", "3b", 0, 0, 0.5], ["B", "6c", 0, 0, 0.2434], ["O", "18f", 0.0278, 0.2933, 0.2449]], "relaxed_in": "r²SCAN", "starting_structure": "a calculated one, made by putting other elements into a structure from the Materials Project or the Crystallography Open Database and relaxing it with the learned potential PET-OMat"}, "values": {"filled_shells": {"Eu 5d": {"electrons_per_atom": 1.0, "centre_eV": -3.42, "lower_mark_eV": -5.8, "upper_mark_eV": -1.4}, "Eu 4f": {"electrons_per_atom": 6.2, "centre_eV": -1.09, "lower_mark_eV": -1.9, "upper_mark_eV": -0.4}, "Sc 3d": {"electrons_per_atom": 1.1, "centre_eV": -3.36, "lower_mark_eV": -5.8, "upper_mark_eV": -1.2}, "B 2p": {"electrons_per_atom": 1.0, "centre_eV": -4.62, "lower_mark_eV": -5.3, "upper_mark_eV": -3.3}, "O 2p": {"electrons_per_atom": 4.9, "centre_eV": -2.92, "lower_mark_eV": -5.6, "upper_mark_eV": -0.9}}, "shares_within_0.3_eV_of_the_valence_band_top_percent": {"O 2p": 52, "Eu 4f": 44, "Sc 3d": 1, "the rest": 2}, "shares_within_0.3_eV_of_the_conduction_band_bottom_percent": {"Eu 4f": 83, "O 2p": 14, "Sc 3d": 1, "the rest": 1}, "shares_of_the_highest_filled_state_percent": {"O 2p": 58, "Eu 4f": 40, "the rest": 2}, "shares_of_the_lowest_empty_state_percent": {"Eu 4f": 91, "O 2p": 6, "Sc 3d": 2, "the rest": 1}, "other_spins_edge_below_the_valence_band_top_eV": 0.47, "other_spins_edge_above_the_conduction_band_bottom_eV": 3.89, "top_and_bottom_have_opposite_spins": false}, "ground_state": {"method": "r²SCAN", "program": "our DFT code", "energy_above_hull_meV_per_atom": 22, "magnetic_order": "ferromagnetic", "kind_of_order_is_decided_in_this_method": false}, "notes_on_the_results": {"notes": ["The remaining notes are on the crystal's structure and ground state.", "Its Eu has a moment of about 6 μB, which marks it as trivalent, or nearly so. The real trivalent ion has no moment in its ground state, since its orbital moment, which is left out here, cancels its spin. r²SCAN also puts its one empty majority-spin 4f level at or just above the Fermi level, which closes any real gap or makes it far too narrow.", "The magnetic order is undecided, since the lowest states are too close to rank with confidence.", "A distortion to a lower symmetry strains the crystal by up to 0.9% and shifts atoms by up to 0.02 Å, which is averaged out in the structure that is given."]}, "run_times": {"this_property": ["Our DFT code, r²SCAN single point with density of states (10 atoms, 336 k-points, 2,100-point k-mesh for the density of states, spin-polarised): 2.4 min on 16 vCPUs (Intel Xeon)."]}}